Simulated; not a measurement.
{"formula": "MnGa2WO8", "space_group": "Cmmm", "property": "phonon spectrum", "method": {"name": "harmonic phonons by finite displacements in r²SCAN+U", "program": "The DFT code for the forces and phonopy 4.13 for the interpolation, with our own scripts for the force constants and sums", "known_error": "In our tests of r²SCAN on magnetic insulators, mostly with a U, the highest optical frequency at Γ, without any longitudinal shift, was typically 1% from the measured one and at worst 35% (17 crystals), and the entropy, which lacks the spins' part, up to 22% too low (4)."}, "notes": ["The force constants are from frozen waves at 8 distinct wavevectors, on a superlattice that is at least 9 Å across.", "Its magnetic state has less symmetry than its space group, as has any distortion that comes with it, which can split modes, and where it makes two kinds of one named point, the softer is listed.", "The LO–TO splitting is from Born charges and ε∞ found by perturbation theory with PBEsol+U, on the crystal as relaxed in PBEsol+U, with a U of 3.9 eV on Mn and 6.2 eV on W, so the longitudinal modes and the highest frequency are less sure than the rest.", "On a superlattice under 10 Å across the displacements may be off by 5% or more, since it has few of the long waves on which they rest.", "The sums over the modes are given whether or not the crystal survives to each temperature, and leave out anharmonicity, thermal expansion and the spins' part.", "An instability between the calculated wavevectors could be missed, as could a weak one to a uniform strain.", "The Debye temperature is that of a Debye spectrum with the same mean frequency, and can lie far from the usual one, which rests on the sound waves.", "The dispersion's lines are in the reciprocal axes of the conventional cell, and run from Γ up to the wave that doubles the primitive cell. A point with * is interpolated, which is least sure for the lowest branches, and can make a real mode imaginary. At ζ = 0 the longitudinal modes have their shift for that direction. On a superlattice under 10 Å across, a low mode with * can be off by half or more, as one was in our test of HfVGe. The moments make some equivalent directions unlike. Each line is only one of those, and its indices don't say which.", "Wavevectors q are in the reciprocal axes of the conventional cell.", "The values leave out spin–orbit coupling.", "The remaining notes are on the crystal's structure and ground state.", "In our tests on oxides, the gap in r²SCAN with a U missed measured ones by 0.5 eV on average, and was about as often too wide as too narrow.", "r²SCAN+U can choose the wrong magnetic order, or give one to a crystal that really has none."], "structure": {"cell": {"a": 6.316, "b": 6.622, "c": 5.853}, "sites": [["Mn", "2a", 0, 0, 0], ["Ga", "4l", 0, 0.5, 0.242], ["W", "2d", 0, 0, 0.5], ["O", "4g", 0.297, 0, 0], ["O", "4h", 0.3037, 0, 0.5], ["O", "8n", 0, 0.1884, 0.2526]], "relaxed_in": "r²SCAN+U (U = 1.7 eV on Mn and 3 eV on W)", "starting_structure": "a calculated one from the Alexandria database"}, "values": {"has_imaginary_modes": false, "highest_frequency_cm-1": 876, "optical_frequencies_at_gamma_cm-1": [70, 132, 138, 139, 181, 182, 223, 262, 296, 300, 304, 329, 334, 336, 347, 391, 402, 421, 437, 448, 456, 490, 514, 552, 571, 574, 582, 597, 632, 693, 714, 742, 874], "frequencies_at_zone_boundary_cm-1": {"q = (1, 0, 1/2)": [24, 107, 148, 154, 162, 199, 206, 216, 254, 257, 266, 269, 276, 284, 312, 316, 345, 352, 368, 409, 427, 474, 486, 491, 496, 514, 515, 548, 563, 563, 576, 663, 663, 774, 780, 873], "q = (1, 0, 0)": [26, 83, 89, 126, 151, 154, 163, 214, 226, 244, 263, 274, 276, 295, 300, 312, 313, 353, 366, 404, 447, 456, 458, 477, 485, 499, 527, 558, 562, 600, 620, 633, 693, 723, 803, 873], "q = (0, 0, 1/2)": [35, 98, 120, 134, 180, 186, 196, 209, 210, 227, 242, 275, 282, 292, 303, 312, 342, 383, 392, 417, 422, 454, 502, 519, 528, 529, 543, 546, 548, 557, 658, 667, 722, 739, 771, 873], "q = (1/2, 1/2, 0)": [53, 104, 126, 145, 152, 161, 163, 175, 220, 243, 248, 259, 297, 306, 309, 322, 322, 375, 396, 416, 422, 436, 444, 448, 518, 529, 570, 572, 593, 629, 659, 667, 695, 736, 827, 839], "q = (1/2, 1/2, 1/2)": [96, 117, 137, 140, 183, 197, 198, 214, 228, 248, 254, 268, 279, 300, 335, 345, 345, 347, 381, 389, 425, 426, 469, 498, 517, 518, 559, 571, 614, 635, 640, 640, 709, 773, 797, 835]}, "dispersion_cm-1": {"(ζ, 0, 0)": {"ζ = 0": [0, 0, 0, 70, 132, 138, 139, 181, 182, 228, 296, 300, 304, 329, 331, 334, 336, 347, 391, 420, 421, 437, 448, 456, 495, 514, 571, 574, 582, 597, 632, 693, 714, 742, 790, 874], "ζ = 1/2*": [69, 86, 111, 137, 146, 164, 176, 199, 212, 224, 242, 265, 287, 295, 324, 326, 326, 383, 393, 397, 431, 435, 456, 465, 519, 524, 559, 596, 609, 616, 633, 677, 693, 737, 836, 839], "ζ = 1": [26, 83, 89, 126, 151, 154, 163, 214, 226, 244, 263, 274, 276, 295, 300, 312, 313, 353, 366, 404, 447, 456, 458, 477, 485, 499, 527, 558, 562, 600, 620, 633, 693, 723, 803, 873]}, "(0, ζ, 0)": {"ζ = 0": [0, 0, 0, 132, 132, 138, 139, 181, 223, 262, 278, 297, 300, 304, 334, 336, 347, 379, 391, 402, 430, 437, 448, 456, 490, 514, 552, 571, 574, 582, 632, 693, 693, 714, 742, 874], "ζ = 1/2*": [54, 62, 106, 107, 140, 164, 172, 199, 212, 237, 266, 272, 290, 308, 321, 326, 339, 348, 384, 395, 441, 446, 448, 450, 494, 508, 541, 562, 570, 592, 635, 659, 669, 731, 786, 876], "ζ = 1": [26, 83, 89, 126, 151, 154, 163, 214, 226, 244, 263, 274, 276, 295, 300, 312, 313, 353, 366, 404, 447, 456, 458, 477, 485, 499, 527, 558, 562, 600, 620, 633, 693, 723, 803, 873]}, "(0, 0, ζ)": {"ζ = 0": [0, 0, 0, 70, 132, 138, 173, 181, 182, 223, 262, 296, 304, 329, 334, 336, 347, 370, 402, 421, 437, 448, 456, 487, 490, 544, 552, 571, 582, 597, 632, 653, 714, 742, 749, 874], "ζ = 1/4*": [32, 60, 102, 118, 157, 157, 164, 182, 202, 240, 260, 261, 293, 321, 322, 325, 360, 369, 391, 417, 431, 456, 476, 498, 501, 545, 545, 562, 569, 573, 649, 661, 717, 739, 761, 873], "ζ = 1/2": [35, 98, 120, 134, 180, 186, 196, 209, 210, 227, 242, 275, 282, 292, 303, 312, 342, 383, 392, 417, 422, 454, 502, 519, 528, 529, 543, 546, 548, 557, 658, 667, 722, 739, 771, 873]}}, "density_of_states": {"bin_width_cm-1": 50, "percent_of_modes": [0, 4, 7, 9, 8, 8, 11, 6, 8, 5, 7, 9, 4, 5, 3, 3, 2, 2]}, "mean_frequency_cm-1": 400, "mean_frequency_by_element_cm-1": {"Mn": 328, "Ga": 223, "W": 182, "O": 480}, "debye_temperature_of_the_mean_frequency_K": 767, "widest_gap_cm-1": 0, "zero_point_energy_meV_per_atom": 74.3, "vibrational_free_energy_meV_per_atom": {"50 K": 74, "100 K": 73, "200 K": 66, "298 K": 52, "600 K": -25, "1000 K": -182}, "vibrational_entropy_J_per_K_mol_atoms": {"50 K": 0.9, "100 K": 3.6, "200 K": 10.4, "298 K": 16.8, "600 K": 31.3, "1000 K": 43.3}, "isochoric_heat_capacity_J_per_K_mol_atoms": {"50 K": 2.0, "100 K": 6.3, "200 K": 13.8, "298 K": 18.1, "600 K": 22.8, "1000 K": 24.1}, "isochoric_specific_heat_at_298_K_J_per_g_K": 0.429, "mean_on_site_force_constant_N_per_m": {"Mn": 419, "Ga": 263, "W": 564, "O": 250}, "rms_displacement_along_one_axis_at_298_K_Å": {"Mn": 0.056, "Ga": 0.072, "W": 0.061, "O": 0.07}, "rms_displacement_along_one_axis_at_0_K_Å": {"Mn": 0.035, "Ga": 0.038, "W": 0.028, "O": 0.052}, "rms_displacement_by_axis_at_298_K_Å": {"Mn": {"a": 0.05, "b": 0.066, "c": 0.052}, "Ga": {"a": 0.059, "b": 0.097, "c": 0.051}, "W": {"a": 0.048, "b": 0.077, "c": 0.055}, "O": {"a": 0.068, "b": 0.078, "c": 0.062}}}, "ground_state": {"method": "r²SCAN+U", "program": "dft", "energy_above_hull_meV_per_atom": 41, "magnetic_order": "antiferromagnetic"}, "notes_on_the_results": {"notes": ["The optical frequencies at Γ are without the shift of the longitudinal modes, which takes none above the highest.", "The zone's boundary is listed only where a wave doubles the cell. The softest mode there has 50% of its kinetic energy on W and 49% on Ga, and moves the atoms mostly along b. Ga moves furthest.", "The spectrum has no gap wider than 6 cm⁻¹.", "The forces are those of its calculated antiferromagnetic order at 0 K."]}, "run_times": {"this_property": ["r²SCAN+U single point, 102 runs (spin-polarised): from 25 s (24 atoms, 128 k-points) to 96 s (48 atoms, 4×4×4 k-mesh) on 16 vCPUs (AMD EPYC), summing to 1.9 h.", "PBEsol+U single point (24 atoms, 45 k-points, spin-polarised): 18 s on 4 vCPUs (AMD EPYC).", "PBEsol+U single point (24 atoms, 144 k-points, spin-polarised): 14 s on 16 vCPUs (AMD EPYC).", "PBEsol+U relaxation (24 atoms, 45 k-points, spin-polarised, 6 steps): 13 s on 16 vCPUs (AMD EPYC).", "PBEsol+U single point with band energies, 2 runs (24 atoms, 144 k-points, spin-polarised): 16 s (bands at 5 k-points) and 25 s (bands at 95 k-points) on 16 vCPUs (AMD EPYC).", "PBEsol+U DFPT permittivity and Born charges with their ground state (24 atoms, 120 k-points, further k-points of its own for the field's response, spin-polarised): 4.1 min on 16 vCPUs (AMD EPYC).", "phonopy, phonon spectrum and thermal properties from given force constants (12 atoms): 3 s on 4 vCPUs (AMD EPYC).", "phonopy, phonon density of states from given force constants (12 atoms): 2 s on 4 vCPUs (AMD EPYC).", "phonopy, phonon dispersion from given force constants (12 atoms): 1 s on 4 vCPUs (AMD EPYC).", "Together these used 32 vCPU-hours."]}}